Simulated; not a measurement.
{"formula": "Zr6ON", "space_group": "R32", "property": "surface energy and work function", "of": {"face": "(0 0 0 1)", "terminations": ["O, with 3 Zr at 1.30 Å and O at 2.59 Å beneath it as cut", "3 Zr, with N at 1.29 Å, 3 Zr at 2.61 Å and N at 3.93 Å beneath it as cut"]}, "method": {"name": "r²SCAN on a slab", "program": "dft", "known_error": "In our r²SCAN tests, work functions were 0.2 eV too low on average and up to 0.7 (37 faces of 16 crystals), and five elements' mean surface energies within 21% of measurement; compounds' are untested."}, "notes": ["The surface stress is rough: in our test on one face of a metal, it went from 0.8 to 1.9 N/m with the mesh and the thickness.", "The cut breaks 32.5 Zr–Zr (3.17 to 3.27 Å) and 10.8 Zr–O (2.29 Å) bonds per nm², for the two new faces together.", "The slab's two sides differ, so its energy and stress are their means, and any pair of numbers is in the order of the terminations.", "The slab is bare and stoichiometric. A learned potential (PET-OMat) chose its cut and starting positions, from which r²SCAN relaxed it, with its middle held. A reconstruction may have been missed, and no other thickness was tried."], "values": {"mean_surface_energy_J_per_m2": 1.84, "work_function_eV": [3.92, 4.27], "mean_tensile_surface_stress_averaged_over_directions_N_per_m": 0.6, "outer_atoms_move_out_from_slab_middle_A": [{"O": -0.37}, {"Zr": -0.06}]}, "structure": {"cell": {"a": 5.656, "c": 31.4}, "sites": [["Zr", "9d", 0.3411, 0, 0], ["Zr", "9e", 0.3487, 0, 0.5], ["Zr", "18f", 0.0031, 0.6561, 0.9164], ["O", "6c", 0, 0, 0.3746], ["N", "6c", 0, 0, 0.2087]], "relaxed_in": "r²SCAN", "starting_structure": "a calculated one, made by putting other elements into a structure from the Materials Project or the Crystallography Open Database and relaxing it with the learned potential PET-OMat", "slab": {"atoms": 16, "thickness_A": 10.5, "surface_cell": {"a": 5.66, "b": 5.66, "gamma": 120.0}}}, "ground_state": {"method": "r²SCAN", "program": "dft", "energy_above_hull_meV_per_atom": 6, "magnetic_order": "none"}, "notes_on_the_results": {"notes": ["Another cut of this face gives 1.92 J/m², as the mean of its two sides.", "The remaining notes are on the crystal's structure and ground state.", "The crystal lies 6 meV per atom above another structure of this formula, one from Alexandria in space group P-31c."]}, "run_times": {"this_property": ["The learned potential PET-OMat, first guess at the structure, which DFT may not use (16 atoms): 10 s on 4 vCPUs (AMD EPYC).", "The learned potential PET-OMat, screening and relaxations of candidate slabs, 4 runs: from 49 s (at most 112 atoms, 1 face) to 3.3 min (at most 112 atoms, 14 faces) on 16 vCPUs, summing to 6.6 min.", "r²SCAN relaxation in a fixed cell, 2 runs (16 atoms, 49 k-points, cell with vacuum, 4 steps): 25 to 55 s each on 4 vCPUs.", "r²SCAN relaxation in a fixed cell (48 atoms, 28 k-points, cell with vacuum, 7 steps): 6.1 min on 16 vCPUs (Intel Xeon).", "r²SCAN single point, 4 runs (16 atoms): from 63 s (100 k-points, cell with vacuum) to 6.6 min (700 k-points) on 4 vCPUs (Intel Xeon), summing to 13 min.", "r²SCAN single point (48 atoms, 50 k-points, cell with vacuum): 2.4 min on 16 vCPUs (AMD EPYC).", "r²SCAN relaxation in a fixed cell, 2 runs (cell with vacuum, 7 steps): 10 min (112 atoms, 14 k-points) and 11 min (96 atoms, 16 k-points) on 16 vCPUs (Intel Xeon).", "r²SCAN single point, 4 runs: from 77 s (16 atoms, 800 k-points) to 6.3 min (112 atoms, 20 k-points, cell with vacuum) on 16 vCPUs, summing to 15 min.", "Together these used 15 vCPU-hours.", "These runs were for 5 cuts of its faces together."]}}